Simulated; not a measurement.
{"series": "Ions by the loss of acac from Cu(acac)X, in the gas", "what_changes": "the ligand X", "about": "These values are gathered from the members' own records, and the series may have further members that aren't given here. A pair of members is compared in the methods that have both. The methods disagree on it if two put it in opposite orders, each by more than any stated margin, and it's otherwise too close to tell if one is within that margin. Signs are counted likewise. A percentage is null where the mean size is within the margin. Agreement between methods doesn't show that they're right.", "quantities": [{"quantity": "the threshold at 0 K of dissociative attachment, with the electron on what is lost, in eV", "methods_and_checks": ["A threshold is the least energy that an electron has to bring for the parts at rest, with no barrier or resonance calculated, and a negative one means that the step gives out energy. Single points in PySCF, in a triple-zeta basis with diffuse functions (quadruple zeta for CCSD(T)), on ωB97X-D3(BJ) structures, with a shared spin–orbit shift and, unless the value is vertical, zero-point energy. A member may never have been made. Each ion has the lowest form that any start reached. Other isomers weren't searched for, and may lie lower. Thresholds of attachment aren't checked against measurements."], "members": [{"member": "e⁻ + CuH(acac) → CuH + acac⁻ (X = H)", "ωB97M-V": -0.2, "PBE0-D3(BJ)": -0.06, "r²SCAN-D4": 0.22, "B2GP-PLYP-D3(BJ)": -0.69}, {"member": "e⁻ + Cu(NH2)(acac) → Cu(NH2) + acac⁻ (X = NH2, amido)", "note": "The double hybrid lies 0.63 eV outside the other functionals' range for this value. Either side may be wrong, as where one determinant describes a species badly.", "ωB97M-V": 0.47, "PBE0-D3(BJ)": 0.63, "r²SCAN-D4": 0.93, "B2GP-PLYP-D3(BJ)": -0.16}, {"member": "e⁻ + Cu(acac)2 → Cu(acac) + acac⁻ (X = acac, acetylacetonato)", "ωB97M-V": 0.31, "PBE0-D3(BJ)": 0.48, "r²SCAN-D4": 0.75, "B2GP-PLYP-D3(BJ)": -0.18}], "agreement": {"margin": 0.05, "all methods": {"on_each_member's_sign": {"agree": 0, "disagree": 3}, "on_each_pair's_order": {"agree": 2, "disagree": 0, "too_close_to_tell": 1}}, "PBE0-D3(BJ) against ωB97M-V": {"on_each_member's_sign": {"agree": 3, "disagree": 0}, "on_each_pair's_order": {"agree": 3, "disagree": 0}, "mean_difference": 0.157, "mean_absolute_difference_as_percent_of_the_mean_size": 48.0, "mean_absolute_difference_in_changes_between_members_as_percent_of_their_mean_size": 4.5}, "r²SCAN-D4 against ωB97M-V": {"on_each_member's_sign": {"agree": 2, "disagree": 1}, "on_each_pair's_order": {"agree": 3, "disagree": 0}, "mean_difference": 0.44, "mean_absolute_difference_as_percent_of_the_mean_size": 134.7, "mean_absolute_difference_in_changes_between_members_as_percent_of_their_mean_size": 6.0}, "B2GP-PLYP-D3(BJ) against ωB97M-V": {"on_each_member's_sign": {"agree": 1, "disagree": 2}, "on_each_pair's_order": {"agree": 2, "disagree": 0, "too_close_to_tell": 1}, "mean_difference": -0.537, "mean_absolute_difference_as_percent_of_the_mean_size": 164.3, "mean_absolute_difference_in_changes_between_members_as_percent_of_their_mean_size": 20.9}}}, {"quantity": "the threshold at 0 K of dissociative ionisation, in eV", "methods_and_checks": ["A threshold is the least energy that an electron has to bring for the parts at rest, with no barrier or resonance calculated, and a negative one means that the step gives out energy. Single points in PySCF, in a triple-zeta basis with diffuse functions (quadruple zeta for CCSD(T)), on ωB97X-D3(BJ) structures, with a shared spin–orbit shift and, unless the value is vertical, zero-point energy. A member may never have been made. Each ion has the lowest form that any start reached. Other isomers weren't searched for, and may lie lower. The check that follows covers only the members that are marked as within it. On 16 measured thresholds of dissociative ionisation (of halomethanes, three hydrides and three carbonyls), ωB97M-V is off by a mean of 0.25 eV (2.1%), which passes the limit of 3% that was set beforehand, as do its trends."], "members": [{"member": "e⁻ + CuH(acac) → CuH⁺ + acac + 2 e⁻ (X = H)", "ωB97M-V": 11.89, "PBE0-D3(BJ)": 11.99, "r²SCAN-D4": 12.39, "B2GP-PLYP-D3(BJ)": 12.12}, {"member": "e⁻ + Cu(NH2)(acac) → Cu(NH2)⁺ + acac + 2 e⁻ (X = NH2, amido)", "ωB97M-V": 11.07, "PBE0-D3(BJ)": 11.17, "r²SCAN-D4": 11.55, "B2GP-PLYP-D3(BJ)": 10.61}, {"member": "e⁻ + Cu(acac)2 → Cu(acac)⁺ + acac + 2 e⁻ (X = acac, acetylacetonato)", "ωB97M-V": 10.76, "PBE0-D3(BJ)": 10.65, "r²SCAN-D4": 10.72, "B2GP-PLYP-D3(BJ)": 11.03}], "agreement": {"margin": 0.05, "all methods": {"on_each_member's_sign": {"agree": 3, "disagree": 0}, "on_each_pair's_order": {"agree": 2, "disagree": 1}}, "PBE0-D3(BJ) against ωB97M-V": {"on_each_member's_sign": {"agree": 3, "disagree": 0}, "on_each_pair's_order": {"agree": 3, "disagree": 0}, "mean_difference": 0.03, "mean_absolute_difference_as_percent_of_the_mean_size": 0.9, "mean_absolute_difference_in_changes_between_members_as_percent_of_their_mean_size": 18.6}, "r²SCAN-D4 against ωB97M-V": {"on_each_member's_sign": {"agree": 3, "disagree": 0}, "on_each_pair's_order": {"agree": 3, "disagree": 0}, "mean_difference": 0.313, "mean_absolute_difference_as_percent_of_the_mean_size": 3.0, "mean_absolute_difference_in_changes_between_members_as_percent_of_their_mean_size": 47.8}, "B2GP-PLYP-D3(BJ) against ωB97M-V": {"on_each_member's_sign": {"agree": 3, "disagree": 0}, "on_each_pair's_order": {"agree": 2, "disagree": 1}, "mean_difference": 0.0133, "mean_absolute_difference_as_percent_of_the_mean_size": 2.8, "mean_absolute_difference_in_changes_between_members_as_percent_of_their_mean_size": 64.6}}}, {"quantity": "the threshold at 0 K of dissociative attachment, with the electron on what remains, in eV", "methods_and_checks": ["A threshold is the least energy that an electron has to bring for the parts at rest, with no barrier or resonance calculated, and a negative one means that the step gives out energy. Single points in PySCF, in a triple-zeta basis with diffuse functions (quadruple zeta for CCSD(T)), on ωB97X-D3(BJ) structures, with a shared spin–orbit shift and, unless the value is vertical, zero-point energy. A member may never have been made. Each ion has the lowest form that any start reached. Other isomers weren't searched for, and may lie lower. Thresholds of attachment aren't checked against measurements."], "members": [{"member": "e⁻ + CuH(acac) → CuH⁻ + acac (X = H)", "ωB97M-V": 2.19, "PBE0-D3(BJ)": 2.16, "r²SCAN-D4": 2.35, "B2GP-PLYP-D3(BJ)": 1.76}, {"member": "e⁻ + Cu(NH2)(acac) → Cu(NH2)⁻ + acac (X = NH2, amido)", "ωB97M-V": 2.56, "PBE0-D3(BJ)": 2.58, "r²SCAN-D4": 2.79, "B2GP-PLYP-D3(BJ)": 1.99}, {"member": "e⁻ + Cu(acac)2 → Cu(acac)⁻ + acac (X = acac, acetylacetonato)", "ωB97M-V": 2.73, "PBE0-D3(BJ)": 2.76, "r²SCAN-D4": 2.95, "B2GP-PLYP-D3(BJ)": 2.36}], "agreement": {"margin": 0.05, "all methods": {"on_each_member's_sign": {"agree": 3, "disagree": 0}, "on_each_pair's_order": {"agree": 3, "disagree": 0}}, "PBE0-D3(BJ) against ωB97M-V": {"on_each_member's_sign": {"agree": 3, "disagree": 0}, "on_each_pair's_order": {"agree": 3, "disagree": 0}, "mean_difference": 0.00667, "mean_absolute_difference_as_percent_of_the_mean_size": 1.1, "mean_absolute_difference_in_changes_between_members_as_percent_of_their_mean_size": 11.1}, "r²SCAN-D4 against ωB97M-V": {"on_each_member's_sign": {"agree": 3, "disagree": 0}, "on_each_pair's_order": {"agree": 3, "disagree": 0}, "mean_difference": 0.203, "mean_absolute_difference_as_percent_of_the_mean_size": 8.2, "mean_absolute_difference_in_changes_between_members_as_percent_of_their_mean_size": 13.0}, "B2GP-PLYP-D3(BJ) against ωB97M-V": {"on_each_member's_sign": {"agree": 3, "disagree": 0}, "on_each_pair's_order": {"agree": 3, "disagree": 0}, "mean_difference": -0.457, "mean_absolute_difference_as_percent_of_the_mean_size": 18.3, "mean_absolute_difference_in_changes_between_members_as_percent_of_their_mean_size": 37.0}}}]}